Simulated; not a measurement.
{"step": "Ti(CH3)2Cp2* + H* → Ti(CH3)2(Cp)* + CpH*", "covered_by": "H*, 24 in the cell, or 13.2 a nm²", "abbreviations": {"CpH": "cyclopentadiene, C5H6", "Cp": "cyclopentadienyl, C5H5"}, "face": "C54-TiSi₂(111)", "about": "Part of a network of reactions for the thermal atomic layer deposition of TiSi2 on itself. The slab was cut from the crystal at rev-vdW-DF2's lattice (a = 4.805, b = 8.267, c = 8.541 Å), and is 6.9 Å thick, with its lowest 42% of atoms held and Si outermost. In rev-vdW-DF2 it had the lowest surface energy of 26 endings of 9 low-index faces that aren't polar, each in its smallest cell, at chemical potentials midway between those of the film's equilibria with its two neighbouring solids. In rev-vdW-DF2's tests of this slab with Cl, CO and an adatom, a finer k-mesh than the energies' moved an energy of adsorption by up to 0.01 eV (1.1%), a wider cell (where the site was the same) by 0.006 eV (0.5%), and more held layers by 0.04 eV (3.5%), where the percentages are of those energies' mean size. The film is taken to be this form of the crystal, though it may grow in another, or be amorphous.", "method": "Plane-wave PAW DFT in our DFT code. rev-vdW-DF2 made the structures and vibrations, from starts that learned potentials proposed, and r²SCAN+rVV10, optB88-vdW and RPBE are single points on those structures. optB88-vdW is close kin to rev-vdW-DF2, so their agreement shows little. RPBE has no dispersion, so it binds large fragments too weakly, to the slab and to each other. A star marks what is adsorbed. Energies are electronic, with no zero-point energy unless they say so. PET-MAD ran with D3 dispersion. The slab is Ti32Si64, with its lowest 40 atoms held, in a cell of 1.82 nm² by 27.5 Å, with a dipole correction. Its k-mesh is 2×2 shifted for structures and 2×2 shifted for energies, which are extrapolated from a Gaussian smearing of 0.2 eV. Each energy had a search for lower electronic states. rev-vdW-DF2's also tested for a magnet, and the other methods have spin only where it found one. In a bond or a structure the slab's atoms are marked (s) and the layer's (l), and z is from the slab's highest atom under the layer alone. Atoms count as bonded within 1.22 times the sum of their covalent radii plus 0.1 Å, and hollows of different stacking aren't told apart. Wavenumbers are with the slab held still, so by the reduced mass the stretch of a bond to one of its atoms is too low, by up to about half where that atom is much the lighter. The layer is held still too, so the stretch of a heavy atom's bond to one of its light atoms can be several times too low. The layer's copies are spectators, and whatever the equation names is added to them. Every structure has that same count, which stay whole on the slab but are arranged anew, and its energy is taken against the layer alone, as its own search arranged it, which needn't be the lowest way. What is added can squeeze the spectators into the rest of a small cell, which can cost more than on a wide face at this coverage. Only a metal atom that is added, bare or in a complex, may bond to spectators, and not if one of its ligands is their like. Any other bond to one counts as another species, and so as another step. Whether such a layer would form, or last at a process's temperature, isn't tested here. Each reactant and product is at its lowest found, in a cell of its own with the whole layer. But Ti(CH3)2Cp2* was sought by landing the free molecule, so a lower form may lie behind a barrier. A path may pass through such a form, and the values still count from the given one.", "the_layer_alone_in_rev-vdW-DF2": {"copies_by_their_bonds": {"H to 1 Si and 1 Ti": 18, "H to 1 Si": 5, "H to 1 Si and 2 Ti": 1}, "it_rebuilds_the_face": "It moves atoms of the slab by up to about 1.4 Å."}, "search": "The learned potential PET-MAD began 32 scans, tried tops in 32 further arrangements of the spectators, and refined the lowest. DFT tried 2 of its lowest paths, and a lower one may exist. Moves between sites, of the spectators too, are taken to be faster than the step.", "known_errors": ["Against 15 barriers of small molecules on Ru, Rh, Ir and NiAl, derived from measurements (three are those of functionals that match molecular beams, one of them RPBE), the mean absolute error was 0.41 eV (46% of the mean size) in rev-vdW-DF2, 0.50 (55%) in r²SCAN+rVV10, 0.35 (39%) in optB88-vdW and 0.16 (18%) in RPBE. On average rev-vdW-DF2 put the 7 from the gas 0.56 eV (77%) too low, the 5 splittings on the surface 0.29 eV (31%) too low and the 3 recombinations 0.28 eV (22%) too high. In rev-vdW-DF2, 29 differences between them of over 0.2 eV (0.87 on average) were 58% off, and 86% had the right sign. So rev-vdW-DF2 missed our pass mark (0.2 eV and 25%, with differences under 50% off and 85% right in sign). RPBE met it. Trends between faces are barely tested. No measured case had a halogen, a precursor or a large ligand, or was on Mo or a silicide.", "In all 26 whole reactions that were checked against tabulated enthalpies (of metal halides, carbonyls and RuO₄), all four methods put the way from the gaseous precursor to the film too far uphill, by a mean 1.6 to 1.9 eV a molecule (47% to 57% of the mean size). Their spread doesn't show this error, and how it's shared among the steps is unknown.", "That check is of clean faces. Among spectators only two values were checked, water's binding among O on Ru and CO's barrier to burning among O on Rh (with 0.44 of a layer, against the measured 0.5), and the mean absolute error was 0.18 eV (20% of the mean size) in rev-vdW-DF2, 0.33 (37%) in r²SCAN+rVV10, 0.18 (21%) in optB88-vdW and 0.27 (30%) in RPBE. These are too few for a pass.", "A lower arrangement may exist. A fragment that is no step's reactant has seldom had such a start.", "Of 161 random states and tops on covered faces, a search twice as long from another seed found one lower by over 0.1 eV for 29 (18%), by 1.12 eV at most, and only a higher one for 25. It found one for 1 of the 2 that had none.", "In 14 random cases with no spin in the narrower cells, VASP's r²SCAN+rVV10 gave the saddles' heights over their two ends within 0.008 eV of this program's on average (1.0% of their mean size), and 0.04 eV at worst."], "outcome": "On the lowest proposed path DFT couldn't converge this step's saddle, so the barrier is only an estimate, which may be too high or too low. The top is no stationary point: DFT relaxed it with its reacting coordinates held where PET-MAD's path was highest, and with springs on any other bond within the adsorbate that was about to part. ", "in_rev-vdW-DF2": {"apart": {"Ti(CH3)2Cp2*": "it lies clear of the slab", "H*": "H to 1 Si"}, "at_the_top": {"bonds_to_the_slab_Å": "none, and the nearest contact is 2.83 Å", "own_bonds_Å": {"Ti1–C2": 2.1, "Ti1–C6": 2.1, "Ti1–C10": 2.35, "Ti1–C12": 2.38, "C10–C12": 1.42, "Ti1–C14": 2.38, "C12–C14": 1.42, "Ti1–C16": 2.36, "C14–C16": 1.42, "Ti1–C18": 2.34, "C10–C18": 1.42, "C16–C18": 1.42, "C20–C22": 1.5, "C22–C24": 1.36, "C24–C26": 1.45, "C20–C28": 1.5, "C26–C28": 1.37}, "bader_charge_e": 0.53, "bader_charges_e": {"Ti1": 1.7, "C2": -0.4, "C6": -0.41, "C10": -0.13, "C12": -0.15, "C14": -0.13, "C16": -0.11, "C18": -0.12, "C20": 0.01, "C22": -0.04, "C24": -0.02, "C26": -0.04, "C28": -0.15}, "work_function_eV": {"the_layer_alone": 4.57, "with_it": 3.73}, "moment_of_the_cell_μB": 0.2, "wavenumbers_cm-1": "13 37 39 47 54 62 70 81 94 95 115 123 174 185 199 217 242 272 277 301 308 366 430 490 497 507 516 546 580 594 600 660 684 793 798 799 811 819 831 833 863 890 905 911 922 934 956 1009 1011 1020 1054 1059 1071 1079 1096 1099 1113 1129 1220 1250 1274 1333 1347 1361 1363 1364 1366 1375 1385 1428 1429 1467 1560 2872 2884 2952 2971 2982 2983 3005 3017 3086 3101 3114 3115 3127 3133 3145 3155 3165", "to_the_nearest_spectators_Å": ["Ti1–H(l) 1.99", "H29–H(l) 1.92", "H27–H(l) 2.10"], "structure_Å": "Ti1 0.00 0.00 3.32; C2 1.61 -1.33 3.11; H3 1.48 -2.17 2.42; H4 2.38 -0.65 2.69; H5 1.97 -1.71 4.08; C6 0.99 1.18 4.75; H7 1.41 0.60 5.59; H8 1.83 1.57 4.14; H9 0.42 2.03 5.14; C10 -1.93 0.01 4.68; H11 -2.19 0.92 5.21; C12 -2.35 -0.36 3.37; H13 -3.00 0.21 2.71; C14 -1.74 -1.60 3.05; H15 -1.84 -2.14 2.11; C16 -0.94 -2.00 4.16; H17 -0.35 -2.90 4.22; C18 -1.06 -1.00 5.16; H19 -0.55 -1.00 6.12; C20 -1.82 3.44 3.26; H21 -2.29 2.91 4.10; C22 -0.90 4.53 3.71; H23 -1.20 5.34 4.37; C24 0.33 4.35 3.16; H25 1.20 4.99 3.28; C26 0.29 3.16 2.32; H27 1.13 2.83 1.71; C28 -0.94 2.58 2.39; H29 -1.34 1.81 1.73; H30 -2.65 3.84 2.67; H(l) 0.07 -0.40 1.37; H(l) -1.53 0.76 0.13; H(l) 0.71 1.43 0.21"}}, "notes": ["Some of the clean face's values are from a cell of another width.", "The clean face's top is no saddle."], "notes_on_the_results": {"doubts": ["Ti(CH3)2Cp2*, with the layer, moves an atom of the slab by about 1.36 Å, so it doesn't simply lie on the face as that was cut.", "The top, with the layer, moves an atom of the slab by about 1.35 Å, so it doesn't simply lie on the face as that was cut."]}, "run_times": ["a search for a fragment's layers with the learned potential PET-MAD (139 atoms): 2,913 s on 16 vCPUs (AMD EPYC).", "anneals by molecular dynamics, and relaxations with a learned potential, and not DFT (120 atoms): 164 s on one shared H100.", "relaxations with a learned potential, and not DFT (120 atoms): 1 s on one shared H100.", "rev-vdW-DF2 relaxation of a slab in our DFT code, 5 runs (120 atoms): 64 to 128 s each on 16 vCPUs (AMD EPYC, Intel Xeon).", "rev-vdW-DF2 single point on a slab in our DFT code, with a search for lower electronic states, 6 runs (120 to 150 atoms): 47 to 652 s each on 16 vCPUs (AMD EPYC, Intel Xeon).", "a search for a fragment's poses with the learned potential PET-MAD (125 atoms): 930 s on 16 vCPUs (AMD EPYC).", "a search for a step's saddles with the learned potential PET-MAD, 2 runs (126 to 150 atoms): 3,324 to 5,192 s each on 16 vCPUs (AMD EPYC, Intel Xeon).", "a search for a fragment's poses among spectators with the learned potential PET-MAD (149 atoms): 1,101 s on 16 vCPUs (AMD EPYC).", "rev-vdW-DF2 search for a saddle and its ends in our DFT code, with the learned potential PET-MAD choosing the steps (150 atoms): 14,992 s on 16 vCPUs (Intel Xeon).", "r²SCAN+rVV10 single point on a slab in our DFT code, with a search for lower electronic states, 3 runs (120 to 150 atoms): 116 to 558 s each on 16 vCPUs (AMD EPYC, Intel Xeon).", "optB88-vdW single point on a slab in our DFT code, with a search for lower electronic states, 3 runs (120 to 150 atoms): 78 to 264 s each on 16 vCPUs (Intel Xeon).", "RPBE single point on a slab in our DFT code, with a search for lower electronic states, 3 runs (120 to 150 atoms): 38 to 130 s each on 16 vCPUs (AMD EPYC, Intel Xeon).", "rev-vdW-DF2 force constants of an adsorbate by finite differences in our DFT code, 4 runs (150 atoms): 1,905 to 4,239 s each on 16 vCPUs (Intel Xeon).", "a run for force constants in our DFT code, with no result as it ran out of memory: 564 s on 16 vCPUs (AMD EPYC).", "rev-vdW-DF2 force constants of an adsorbate by finite differences in our DFT code (150 atoms): 1,163 s on 32 vCPUs (Intel Xeon)."]}